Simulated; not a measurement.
{"material": "amorphous SiO₂/largely crystalline HfO₂ with an oxide layer of 75% Na and 25% Ti", "family": "dipole layers between amorphous silica and largely crystalline hafnia", "design": {"dopant": "Ti", "codopant": "Na", "share": 75}, "added_cations_1e14_per_cm2": {"Na": 5.44, "Ti": 1.81}, "method": "Learned potentials made this structure. NEP89 quenched the two films, and PET-MAD relaxed them, and then, with every mass set to 25 u, melted the middle of the stack at 5000 K, held it at 3200 K for 4.5 ps, cooled it to 1400 K in 9 ps and then to 100 K, and relaxed it. r²SCAN at 500 eV (PAW, Γ point, dipole correction) then relaxed it for up to 12 steps, towards 0.12 eV/Å. Atoms tagged 0 stayed where the potentials put them, and those tagged 2 moved as one body. The undoped stacks' and crystalline oxides' values were calculated beforehand in the DFT code, with the same PAW files. A threshold shift is the vacuum step of a blank, which is the same stack with a layer of HfO₂, less this stack's.", "check_against_measurements": "This method missed its check: for six elements, differences between mean shifts were 0.32 V off, where 0.25 was allowed and predicting no change gives 0.44. That supports a large change's direction, and not its size. The other quantities are unchecked. No measured shift was compared for Na. Measured with Ti alone, in other stacks: about +0.25 V for 1 nm of its oxide (Maeng et al., Applied Physics Letters 96, 082905, 2010).", "limits": "There is no silicon channel, gate metal or fixed charge, and the layer was put at the interface by hand. The potentials have no explicit long-range electrostatics. PET-MAD's energies favour large dipoles more than r²SCAN's do, so it probably exaggerates differences between layers. The slab's free faces can set its gap. The melt's height is fixed by an assumed volume for each oxide, which the added thickness mostly repeats.", "note": "This is one small glass. Its step scatters from glass to glass by 0.6 to 1.2 V, depending on the layer, so only the mean of many is a prediction. A state's shares are as the DFT code divides it among the atoms, and another division would give other shares.", "zero_of_the_shifts": "The blank only adds HfO₂ to HfO₂, which should shift nothing, yet its vacuum step lies 0.26 ± 0.05 V from that of the stack with no layer, for an unknown cause. So the zero of these shifts is unsure by about that much, and those from the blank were mostly more negative than the measured ones.", "threshold_shift_of_all_cells_V": {"mean": -1.309, "standard_error": 0.075, "cells": 128, "mean_from_the_stack_with_no_layer": -1.045}, "r2SCAN": {"vacuum_step_hafnia_less_silica_eV": -0.115, "slab_gap_eV": 2.789, "highest_filled_state_shares": {"Si": 0.03, "O": 0.94, "Hf": 0.0, "Ti": 0.0, "Na": 0.04}, "lowest_empty_state_shares": {"Si": 0.03, "O": 0.21, "Hf": 0.0, "Ti": 0.76, "Na": 0.0}, "threshold_shift_V": -2.19, "largest_force_left_eV_per_angstrom": 0.097, "dopants": {"Na": {"effective_coordination_number": 4.05, "oxygen_bond_angstrom": 2.352, "share_of_its_oxygens_on_Si": 0.78, "share_of_its_oxygens_on_Hf": 0.35}, "Ti": {"effective_coordination_number": 4.19, "oxygen_bond_angstrom": 1.851, "share_of_its_oxygens_on_Si": 0.6, "share_of_its_oxygens_on_Hf": 0.4}}, "Si_O_Si_bridges": 40, "oxygens_on_one_Si": 16, "O_O_bonds": 0}, "structure_from_the_learned_potentials": {"cell_angstrom": [10.5, 10.5, 29.0], "elements": "Si O Si Si Si O O Si O O Si O O O O O Si O Si O O O O Si O Si Si O O O O Si O O O Si Si Si O O O Si Si Si Si O Si O O O O O O Si O O Si O O O O O O O O O Si O O Si O O Hf Hf O O O O Hf O Hf O O O O O O O Hf O O O O Hf Hf O O O Hf Hf O O Hf Hf O O O Hf O O O O O O O Hf Hf O Hf O O O O O O O O Hf O Hf O Hf Hf O O Hf O Hf O Hf O Hf Hf O Ti O Na Na Ti Na O Na O Na O Na O O O", "tags": "000101000001100001110101011000110100001110110110101011000011010011101011212221211122111211212222122122212211221122212211112211121211211221221111111111111111111", "positions_angstrom": [[4.517, 4.554, 6.452], [3.075, 4.313, 7.145], [4.161, 9.939, 6.469], [7.049, 9.411, 12.835], [8.043, 7.101, 6.534], [4.409, 0.758, 10.461], [4.951, 3.144, 5.795], [3.866, 0.668, 8.95], [1.1, 3.578, 8.812], [8.564, 9.489, 8.9], [5.426, 1.963, 6.812], [8.99, 0.95, 10.95], [9.869, 3.455, 10.753], [9.339, 2.092, 8.54], [1.422, 2.11, 6.704], [8.844, 5.83, 5.938], [1.598, 0.598, 7.285], [10.333, 9.197, 10.65], [3.23, 8.069, 15.131], [7.659, 9.264, 11.309], [9.036, 8.365, 6.596], [3.466, 4.755, 10.304], [6.899, 2.22, 7.378], [1.491, 0.679, 13.143], [2.257, 0.732, 8.764], [8.605, 6.996, 13.731], [8.861, 9.889, 10.452], [7.51, 6.721, 8.032], [4.508, 1.939, 8.166], [8.569, 0.456, 6.643], [1.835, 7.164, 11.722], [3.347, 7.647, 12.13], [5.689, 4.797, 7.559], [9.48, 7.626, 14.917], [2.621, 10.382, 6.25], [6.006, 6.187, 8.331], [9.541, 4.578, 6.653], [8.461, 1.982, 7.159], [5.491, 9.994, 12.58], [5.821, 5.968, 9.911], [3.29, 8.476, 13.54], [9.264, 9.726, 7.433], [4.811, 5.199, 11.007], [5.508, 6.584, 16.4], [1.624, 3.633, 7.259], [1.874, 7.224, 15.256], [9.631, 2.191, 11.779], [5.227, 0.574, 5.997], [9.538, 7.238, 12.393], [0.638, 4.596, 6.394], [5.458, 4.082, 11.956], [5.017, 7.252, 7.61], [3.614, 8.88, 11.084], [4.153, 10.252, 11.731], [9.304, 4.631, 8.287], [4.519, 5.859, 5.461], [5.155, 7.275, 5.984], [0.322, 10.137, 7.478], [0.617, 1.768, 12.297], [2.997, 0.633, 12.496], [6.736, 7.377, 5.6], [10.425, 5.561, 16.595], [4.384, 8.617, 5.562], [4.37, 9.854, 8.108], [4.444, 6.496, 12.084], [5.624, 2.932, 17.788], [8.652, 3.83, 14.213], [8.979, 3.137, 6.137], [4.626, 7.217, 15.206], [10.008, 3.449, 9.172], [1.48, 7.354, 17.926], [2.439, 3.711, 16.026], [3.697, 2.87, 22.019], [1.71, 6.006, 19.372], [8.94, 1.459, 21.534], [3.699, 1.498, 23.493], [1.95, 3.988, 21.717], [3.741, 0.296, 19.871], [0.198, 2.874, 22.014], [7.186, 2.353, 19.89], [5.354, 1.547, 19.339], [4.936, 5.084, 16.688], [5.445, 1.46, 21.533], [3.695, 6.758, 23.464], [7.018, 6.155, 16.081], [0.036, 7.96, 19.971], [9.064, 0.059, 18.647], [1.952, 9.245, 21.705], [5.461, 6.541, 19.457], [5.327, 7.615, 17.667], [7.197, 4.319, 23.538], [10.041, 3.507, 14.913], [3.694, 4.316, 23.539], [0.2, 8.128, 21.985], [5.445, 5.466, 23.103], [8.946, 3.985, 21.722], [7.12, 5.432, 18.785], [3.703, 9.554, 23.523], [8.95, 0.204, 23.111], [0.581, 3.662, 16.638], [5.445, 3.986, 21.727], [0.199, 4.318, 23.532], [7.2, 8.125, 21.989], [3.639, 3.792, 17.631], [0.196, 6.758, 23.457], [5.443, 6.713, 21.511], [3.717, 2.816, 19.813], [0.002, 9.2, 18.424], [5.454, 9.243, 21.708], [1.95, 6.718, 21.507], [1.754, 4.112, 18.428], [10.357, 5.357, 19.577], [7.194, 1.5, 23.495], [0.202, 9.556, 23.523], [0.199, 1.499, 23.484], [7.044, 4.179, 17.041], [3.701, 8.126, 21.987], [7.194, 6.758, 23.466], [1.862, 0.459, 16.471], [3.897, 7.979, 19.834], [0.729, 9.742, 13.152], [7.334, 3.496, 15.104], [8.941, 6.714, 21.508], [7.204, 9.555, 23.529], [0.458, 9.464, 16.43], [3.805, 5.43, 19.075], [1.836, 10.138, 18.554], [1.949, 5.466, 23.096], [9.251, 7.735, 17.732], [7.195, 2.872, 22.02], [0.279, 2.41, 19.96], [9.025, 1.954, 19.166], [8.947, 5.466, 23.098], [3.264, 1.596, 17.572], [7.166, 7.794, 19.893], [5.452, 0.204, 23.112], [1.953, 1.462, 21.532], [8.841, 6.572, 19.371], [8.95, 9.243, 21.706], [1.953, 0.204, 23.109], [8.765, 3.273, 17.653], [2.101, 1.597, 19.368], [3.911, 9.395, 18.444], [3.307, 9.324, 16.223], [0.411, 8.291, 12.079], [1.627, 1.144, 14.653], [7.318, 9.062, 17.876], [5.878, 5.499, 13.716], [0.304, 7.224, 16.283], [3.361, 2.837, 11.331], [7.722, 10.499, 13.735], [1.693, 5.759, 9.864], [8.389, 5.383, 13.708], [9.472, 10.002, 14.873], [7.206, 7.845, 13.438], [6.483, 2.047, 13.136], [8.633, 2.813, 12.885], [0.623, 1.725, 17.457], [5.627, 10.385, 18.262]]}, "structure_after_r2SCAN": {"cell_angstrom": [10.5, 10.5, 29.0], "elements": "Si O Si Si Si O O Si O O Si O O O O O Si O Si O O O O Si O Si Si O O O O Si O O O Si Si Si O O O Si Si Si Si O Si O O O O O O Si O O Si O O O O O O O O O Si O O Si O O Hf Hf O O O O Hf O Hf O O O O O O O Hf O O O O Hf Hf O O O Hf Hf O O Hf Hf O O O Hf O O O O O O O Hf Hf O Hf O O O O O O O O Hf O Hf O Hf Hf O O Hf O Hf O Hf O Hf Hf O Ti O Na Na Ti Na O Na O Na O Na O O O", "tags": "000101000001100001110101011000110100001110110110101011000011010011101011212221211122111211212222122122212211221122212211112211121211211221221111111111111111111", "positions_angstrom": [[4.517, 4.554, 6.452], [3.075, 4.313, 7.145], [4.161, 9.939, 6.469], [7.043, 9.312, 12.828], [8.043, 7.101, 6.534], [4.376, 0.699, 10.475], [4.951, 3.144, 5.795], [3.866, 0.668, 8.95], [1.1, 3.578, 8.812], [8.564, 9.489, 8.9], [5.426, 1.963, 6.812], [8.998, 0.89, 10.962], [9.886, 3.398, 10.757], [9.339, 2.092, 8.54], [1.422, 2.11, 6.704], [8.844, 5.83, 5.938], [1.598, 0.598, 7.285], [10.317, 9.101, 10.667], [3.142, 7.918, 15.222], [7.656, 9.182, 11.303], [9.036, 8.365, 6.596], [3.504, 4.674, 10.337], [6.899, 2.22, 7.378], [1.468, 0.598, 13.208], [2.257, 0.732, 8.764], [8.574, 6.896, 13.792], [8.863, 9.83, 10.469], [7.51, 6.721, 8.032], [4.508, 1.939, 8.166], [8.569, 0.456, 6.643], [1.818, 7.071, 11.777], [3.318, 7.578, 12.201], [5.689, 4.797, 7.559], [9.399, 7.502, 15.016], [2.621, 10.382, 6.25], [6.006, 6.187, 8.331], [9.541, 4.578, 6.653], [8.461, 1.982, 7.159], [5.482, 9.912, 12.575], [5.809, 5.966, 9.907], [3.248, 8.356, 13.633], [9.264, 9.726, 7.433], [4.839, 5.174, 11.026], [5.403, 6.399, 16.504], [1.624, 3.633, 7.259], [1.775, 7.087, 15.323], [9.629, 2.134, 11.798], [5.227, 0.574, 5.997], [9.531, 7.158, 12.469], [0.638, 4.596, 6.394], [5.512, 4.074, 11.979], [5.017, 7.252, 7.61], [3.558, 8.815, 11.148], [4.129, 10.191, 11.752], [9.304, 4.631, 8.287], [4.519, 5.859, 5.461], [5.155, 7.275, 5.984], [0.322, 10.137, 7.478], [0.601, 1.691, 12.352], [2.981, 0.559, 12.548], [6.736, 7.377, 5.6], [10.317, 5.4, 16.707], [4.384, 8.617, 5.562], [4.37, 9.854, 8.108], [4.444, 6.457, 12.104], [5.542, 2.741, 17.884], [8.622, 3.727, 14.274], [8.979, 3.137, 6.137], [4.51, 7.026, 15.31], [10.008, 3.449, 9.172], [1.405, 7.161, 18.028], [2.344, 3.546, 16.15], [3.608, 2.662, 22.141], [1.613, 5.826, 19.499], [8.851, 1.251, 21.656], [3.61, 1.29, 23.615], [1.86, 3.78, 21.839], [3.649, 0.1, 19.989], [0.109, 2.665, 22.136], [7.095, 2.164, 20.007], [5.266, 1.355, 19.456], [4.836, 4.906, 16.821], [5.356, 1.251, 21.655], [3.605, 6.549, 23.586], [6.902, 5.971, 16.141], [-0.036, 7.773, 20.079], [8.98, -0.123, 18.781], [1.863, 9.036, 21.827], [5.371, 6.349, 19.575], [5.229, 7.418, 17.779], [7.108, 4.11, 23.66], [9.999, 3.385, 14.991], [3.604, 4.107, 23.661], [0.111, 7.92, 22.107], [5.356, 5.258, 23.225], [8.856, 3.777, 21.844], [7.045, 5.253, 18.858], [3.614, 9.346, 23.645], [8.861, -0.005, 23.233], [0.49, 3.5, 16.762], [5.356, 3.778, 21.849], [0.11, 4.11, 23.654], [7.111, 7.916, 22.111], [3.543, 3.613, 17.762], [0.107, 6.55, 23.579], [5.354, 6.505, 21.633], [3.628, 2.622, 19.925], [-0.082, 9.027, 18.539], [5.365, 9.034, 21.83], [1.86, 6.509, 21.629], [1.652, 3.938, 18.541], [10.265, 5.167, 19.691], [7.105, 1.292, 23.616], [0.112, 9.347, 23.645], [0.11, 1.291, 23.606], [6.953, 3.996, 17.137], [3.612, 7.917, 22.109], [7.105, 6.55, 23.588], [1.774, 0.296, 16.572], [3.825, 7.793, 19.951], [0.7, 9.66, 13.181], [7.3, 3.363, 15.15], [8.852, 6.506, 21.63], [7.115, 9.346, 23.65], [0.365, 9.305, 16.547], [3.711, 5.241, 19.212], [1.747, 9.964, 18.651], [1.86, 5.258, 23.218], [9.18, 7.564, 17.844], [7.105, 2.663, 22.142], [0.183, 2.208, 20.072], [8.93, 1.767, 19.285], [8.858, 5.257, 23.22], [3.165, 1.416, 17.689], [7.075, 7.588, 20.007], [5.363, -0.005, 23.234], [1.864, 1.253, 21.654], [8.764, 6.394, 19.487], [8.86, 9.035, 21.828], [1.863, -0.004, 23.231], [8.66, 3.076, 17.75], [2.009, 1.406, 19.496], [3.816, 9.211, 18.565], [3.218, 9.159, 16.317], [0.392, 8.21, 12.114], [1.6, 0.998, 14.737], [7.229, 8.883, 18.021], [5.893, 5.455, 13.767], [0.223, 7.055, 16.394], [3.497, 2.822, 11.546], [7.74, 10.399, 13.712], [1.68, 5.636, 10.002], [8.361, 5.282, 13.769], [9.395, 9.858, 14.981], [7.185, 7.753, 13.448], [6.511, 1.934, 13.329], [8.627, 2.755, 12.902], [0.52, 1.556, 17.534], [5.532, 10.204, 18.371]]}, "run_times": ["melt and quench of 2 cells with the learned potential PET-MAD, 64 runs (159 atoms): 2,550 to 6,234 s each on 4 vCPUs (AMD EPYC, Intel Xeon).", "r²SCAN relaxation, 128 runs (159 atoms): 99 to 938 s each on 16 vCPUs (AMD EPYC, Intel Xeon).", "HSE06 single point, 4 runs (159 atoms): 542 to 815 s each on 16 vCPUs (AMD EPYC, Intel Xeon)."]}